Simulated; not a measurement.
{"material": "amorphous Hf₅₁La₂₉Sc₂₀ oxynitride with 50% N", "nominal_atomic_percent": {"Hf": 21.21, "La": 12.06, "N": 29.2, "O": 29.2, "Sc": 8.32}, "how_its_cells_were_made": "The learned potential PET-MAD-S 1.6 cooled 6 melts of about 99 atoms (starting temperature 4200 to 4500 K) at 93 to 99 K/ps, with its pressure corrected to DFT's, to 45% of their starting temperature, and then to 300 K in a few ps. VASP, in r²SCAN+rVV10 without spin, then relaxed each glass's atoms and volume at 0 K. Springs kept the hot anions from pairing. So fast a quench leaves more disorder than a real glass has, and the composition may really crystallise or unmix.", "cell": "Number 3 of 6. One cell's values scatter about the glass's.", "atoms_in_the_cell": {"Hf": 21, "La": 12, "N": 29, "O": 30, "Sc": 9}, "structure": {"method": "A learned potential's quench, last relaxed in r²SCAN+rVV10 by our DFT code.", "cubic_cell_side_angstrom": 11.399, "positions_angstrom": {"Hf": [[3.88, 9.88, 11.12], [4.91, 1.94, 4.16], [10.87, 6.69, 7.94], [3.09, 1.28, 1.73], [11.34, 3.06, 6.34], [9.25, 11.28, 8.33], [0.25, 10.8, 10.89], [7.62, 5.0, 10.82], [3.19, 1.88, 6.76], [8.54, 10.16, 1.33], [1.66, 4.43, 8.58], [8.09, 7.02, 1.89], [1.86, 9.74, 8.25], [3.62, 1.63, 9.71], [6.84, 1.71, 10.09], [1.47, 7.69, 5.84], [9.22, 8.12, 10.24], [5.03, 4.49, 8.99], [5.83, 7.51, 11.12], [3.12, 7.4, 2.49], [0.87, 2.76, 11.26]], "La": [[2.89, 10.33, 4.47], [8.33, 0.26, 4.36], [6.95, 3.04, 6.69], [5.46, 6.0, 4.84], [5.48, 10.69, 7.41], [0.07, 1.71, 3.21], [11.21, 8.47, 2.74], [2.32, 4.52, 4.48], [8.49, 8.31, 5.88], [1.82, 7.11, 10.7], [4.63, 4.33, 1.21], [4.25, 7.29, 7.83]], "N": [[10.3, 9.59, 0.34], [3.97, 7.96, 0.61], [6.54, 5.88, 1.0], [8.38, 3.07, 10.83], [5.02, 0.42, 10.65], [1.95, 3.65, 6.71], [9.15, 6.21, 0.08], [8.98, 7.36, 8.2], [7.49, 1.08, 8.28], [10.98, 4.59, 7.93], [10.9, 7.06, 5.77], [3.88, 5.61, 3.0], [1.54, 7.6, 8.0], [11.39, 10.67, 8.73], [2.84, 0.37, 8.33], [6.3, 6.19, 9.59], [1.83, 8.26, 3.9], [10.8, 1.44, 10.43], [5.06, 2.07, 2.07], [2.01, 9.72, 10.44], [1.76, 2.63, 9.41], [4.38, 0.61, 5.65], [2.62, 1.82, 3.57], [8.81, 9.05, 3.0], [1.14, 6.74, 1.52], [11.3, 3.99, 4.57], [4.68, 2.5, 8.23], [7.48, 8.54, 0.44], [3.32, 5.41, 9.38]], "O": [[1.13, 1.22, 6.42], [9.39, 10.51, 6.47], [3.66, 9.36, 6.99], [1.24, 9.72, 6.24], [11.05, 7.44, 9.87], [6.79, 10.82, 2.59], [6.37, 7.54, 6.67], [6.89, 2.02, 4.63], [8.51, 9.85, 9.36], [4.97, 8.93, 9.67], [5.75, 3.47, 10.6], [7.06, 7.19, 3.71], [0.57, 4.7, 10.71], [5.62, 5.04, 7.16], [3.92, 10.83, 1.64], [4.52, 3.51, 5.21], [9.8, 6.18, 2.78], [2.9, 2.77, 0.35], [8.17, 5.25, 5.8], [9.44, 0.62, 2.24], [10.22, 1.47, 5.16], [7.67, 0.56, 0.18], [0.39, 10.83, 3.93], [4.49, 8.57, 3.63], [7.94, 4.22, 8.57], [10.22, 1.87, 7.78], [1.22, 0.76, 0.9], [10.87, 3.25, 1.34], [3.14, 6.44, 5.82], [6.82, 10.0, 5.34]], "Sc": [[6.37, 9.13, 3.59], [7.45, 6.07, 7.74], [10.9, 5.42, 1.06], [0.69, 1.17, 8.5], [9.92, 5.48, 4.71], [5.84, 0.42, 1.22], [9.4, 1.82, 0.57], [9.7, 3.29, 9.12], [11.26, 11.13, 5.8]]}}, "density": {"method": "The volume that VASP's r²SCAN+rVV10 gave after the learned potential's quench.", "known_error": "It was 4% from the measured density (root mean square) in 45 oxide glasses and dense films.", "g_per_cm3": 7.52}, "thermal_conductivity": {"method": "Calculated by the harmonic theory of Allen and Feldman, in r²SCAN+rVV10 without spin, by our plane-wave PAW DFT code. That relaxed the cell's atoms again at its volume, to 0.003 eV/Å, and found its force constants by perturbation theory, at 500 eV and Γ. They were interpolated to 4×4×4 wavevectors, with the long-ranged forces of the Born charges. A mode's diffusivity sums its couplings to the others by the heat flux, and we gave that sum's delta function a Gaussian's standard deviation of 1 meV, which is four spacings of the lower half of the modes. The modes have Bose–Einstein statistics, and the structure is frozen at every temperature. Anharmonicity, the long free paths of sound waves, any electrons' heat and a film's interfaces are left out.", "known_error": "It usually reads low, and it failed its check on films. For about 55 bulk oxide glasses at room temperature, it gave a median 0.8 of the measured value, and 0.65 to 1.1 for eight in ten. About a quarter of those were measured as diffusivities, which we multiplied by our own heat capacities. For 19 oxide and nitride films the median was 0.8 too, but that range was 0.5 to 1.6, and it predicted the changes between one laboratory's films no better than assuming none. In–Zn and In–Ga–Zn oxides read 0.45 to 0.75, and no oxide of Hf or Zr could be checked. Other temperatures are nearly unchecked, and the cold values can be much lower still, as Si₃N₄'s was at 100 K.", "at_300_k_w_per_m_k": 0.713, "along_x_y_and_z_at_300_k_w_per_m_k": [0.729, 0.687, 0.722], "by_temperature_w_per_m_k": {"100 K": 0.369, "150 K": 0.498, "200 K": 0.595, "250 K": 0.664, "300 K": 0.713, "400 K": 0.773, "500 K": 0.807, "600 K": 0.826}}, "dielectric_response": {"method": "Perturbation theory in r²SCAN+rVV10 by our DFT code, on a shifted 2×2×2 mesh, with the ions' part from the harmonic modes at Γ. One soft mode can dominate that part in a cell.", "known_error": "These weren't themselves checked against measurements. In 356 oxide cells both constants were a median 2% above those of a method in VASP, whose static constant erred by about 25% against measured oxides. That one was 1.6 to 1.8 times too high for five of nine films with much La or Zr, and only 0.4 to 0.6 of the four highest measured constants, those of Nb₂O₅, SrTa₂O₆, LaLuO₃ and a bismuth borate.", "electronic_dielectric_constant": 5.64, "static_dielectric_constant": 26.2, "mean_born_charges_e": {"Hf": 4.35, "La": 4.26, "N": -3.25, "O": -2.69, "Sc": 3.58}}, "run_times": ["r²SCAN+rVV10 relaxation, perturbation theory with a field and Allen–Feldman sums in our DFT code (101 atoms): 1,128 s on 16 vCPUs (AMD EPYC)."]}